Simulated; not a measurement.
{"formula": "CoNi2", "space_group": "Cmcm", "property": "optical response and colour of a metal", "method": {"name": "r²SCAN", "program": "dft", "known_error": "In our tests on 21 metals, its reflectance near 633 nm missed the measured one by 4 percentage points in the median, but by 19 to 28 in copper, TiN and AuAl₂, and in an earlier test by 38 in VN."}, "notes": ["The spectrum is that of independent particles, without local fields or spin–orbit coupling. The free electrons' damping isn't calculated, but taken as 0.1 eV. The transitions between bands are smeared by 0.1 eV, and their lifetimes, which would smooth peaks and dips, are left out.", "A reflectance is a flat surface's at normal incidence, and the colour is that of its mirror reflection in daylight. They and ε are means over polarisations. The film is free-standing and has that mean ε, and the sunlight is AM1.5G. The sphere is far smaller than the wavelength, and a value for a range is a mean over photon energy.", "These are the figures of the magnetic order that is given, and can change much with that order. The plasma energy and colour can be far off if the moments are false.", "The lowest plasmon is taken as the first energy at which ε₁ rises through zero with an ε₂ under 2, or under 5 if that zero is sharp. The strongest peak of energy loss can lie far higher. Over 8 eV ε₁ often grazes zero, so the plasmon can be many eV wide, and another zero could have counted. Its energy hasn't been tested against measurement.", "The remaining notes are on the crystal's structure and ground state.", "r²SCAN puts the magnetic metals Cr, Fe and Co too low in energy beside many of their compounds, so one that has been made can seem unstable, most of all where that element is among its competing phases.", "r²SCAN can give a metal moments that are too large, or that the real one lacks, and can choose the wrong order."], "values": {"unscreened_plasma_energy_of_free_electrons_eV": 6.88, "least_unscreened_plasma_energy_over_polarisations_eV": 6.77, "polarisation_of_plasmon_and_onset": "none, as they are those of the mean ε", "lowest_plasmon_eV": 11.65, "interband_onset_eV": null, "reflectance_percent": {"450 nm": 67, "550 nm": 66, "633 nm": 66, "650 nm": 66}, "permittivity_at_633_nm": {"ε1": -11, "ε2": 24}, "interband_ε2": {"0.5 eV": 64, "0.75 eV": 47, "1 eV": 41, "1.25 eV": 31, "1.5 eV": 26, "2 eV": 23, "3 eV": 13, "5 eV": 3.9}, "plasmonic_quality_−ε1/ε2_at_633_nm": 0.44, "colour_CIELAB": {"L*": 85, "a*": 0, "b*": -1, "C*": 1}, "sunlight_absorbed_by_an_opaque_piece_percent": 28, "daylight_through_a_10_nm_film_percent": 17, "width_of_hyperbolic_range_eV": 0.0, "absorption_of_a_small_sphere_in_water_um2_per_um3": {"400 to 700 nm": 12, "700 to 1350 nm": 3.6}, "mean_interband_ε2_from_800_to_2500_nm": 40}, "structure": {"cell": {"a": 3.552, "b": 10.348, "c": 3.459}, "sites": [["Co", "4c", 0, 0.0818, 0.25], ["Ni", "4c", 0, 0.4181, 0.25], ["Ni", "4c", 0, 0.7492, 0.25]], "relaxed_in": "r²SCAN", "starting_structure": "a calculated one from the Alexandria database"}, "ground_state": {"method": "r²SCAN", "program": "dft", "energy_above_hull_meV_per_atom": 14, "magnetic_order": "ferromagnetic"}, "notes_on_the_results": {"notes": ["The free electrons' plasma energy is 6.88 eV (6.8 along a, 6.8 along b and 7.0 along c). The mean ε₁ first rises through zero at 6.02 eV, but with an ε₂ of 4.2 that is too damped to count as a plasmon. With such a loss a zero counts only if its width is under a fifth of its energy, and this one's width is 2.07 eV. The lowest zero that is sharp, or has little loss, is the plasmon at 11.65 eV.", "Up to 8 eV, the mean ε₂ of the transitions between bands has a local peak of 6.8 at 6.6 eV. It is already over 1 at 0.3 eV, the lowest energy that is looked at, so no onset is given. A clear window, in which it stays under 1 just above the plasmon, is looked for only where the plasmon lies under 5 eV.", "At 633 nm, depending on the polarisation, it reflects 67% along a, 65% along b and 65% along c, a contrast of 2 points.", "The absorption of a small sphere of it in water has no strong, clear peak between 0.5 and 5 eV, but rises to 129 μm² per μm³ by 5 eV. The sphere's plasmon needs ε₁ near −3.5 and a small ε₂.", "From 5.97 eV to 6.08 eV, ε₁ is negative for one polarisation and positive for another, and that is the widest of several such stretches. But to count as hyperbolic it has to be larger in size than ε₂ in both, and no such range is 0.05 eV wide. Within that stretch it comes nearest at 6.02 eV, where ε is −0.25 + 4.1i along a, 0.23 + 4.3i along b and 0.00 + 4.3i along c.", "The remaining notes are on the crystal's structure and ground state.", "Another structure of this formula, one from Alexandria in space group Immm, lies 9 meV per atom below the crystal."]}, "run_times": {"this_property": ["r²SCAN single point with independent-particle optics (6 atoms, 1,350 k-points, 675-point k-mesh for the optics, 110 bands, k·p interpolation between the k-points, spin-polarised): 4.0 min on 4 vCPUs (AMD EPYC)."]}}